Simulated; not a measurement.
{"film": "CoSi2", "face": "CoSi₂(110)", "precursor": "Co(acac)3", "co_reactants": ["Si3H8"], "abbreviations": {"Hacac": "acetylacetone (enol), C5H8O2", "acac": "acetylacetonate, C5H7O2"}, "about": "A calculated cycle of thermal atomic layer deposition (ALD), in growth on one face of the film itself, so it says nothing of nucleation on another material. Its values are calculated, and use a measurement only where they say so. The precursor and the process may never have been tried, and volatility wasn't calculated. * marks an adsorbed species, (g) a gas and (s) a solid. Formulas show which atoms are joined, and no multiple bonds.", "caveat": "In rev-vdW-DF2's tests of this slab with Cl, CO and an adatom, a finer k-mesh than the energies' moved an energy of adsorption by up to 0.03 eV (1.8%), a wider cell (where the site was the same) by 0.02 eV (1.3%), and more held layers by 0.03 eV (1.8%), where the percentages are of those energies' mean size.", "series": ["Thermal ALD on CoSi₂(110) with Si3H8, in which the metal's precursor changes", "Thermal ALD on CoSi₂(110) from Co(acac)3, in which the co-reactant changes", "Thermal ALD from Co(acac)3 and Si3H8, in which the film or its face changes"], "conditions": "Co(acac)3 at 10 Pa for 2 s, then Si3H8 at 100 Pa for 10 s, each followed by 5 s in vacuum.", "method": {"slab": "The slab was cut from the crystal at rev-vdW-DF2's lattice (a = 5.349 Å), and is 7.6 Å thick, with its lowest 60% of atoms held and Co and Si outermost. In rev-vdW-DF2 its surface energy is 16% above that of the lowest face that was tried, (111), at chemical potentials midway between those of the film's equilibria with its two neighbouring solids.", "dft": "Plane-wave PAW DFT in our DFT code. Each adsorbed fragment and each step was calculated alone on a slab about 11 to 14 Å wide. Learned potentials proposed poses and paths, and rev-vdW-DF2 gave the structures and the adsorbates' harmonic vibrations. r²SCAN+rVV10, optB88-vdW and RPBE are single points on those. optB88-vdW is close kin to rev-vdW-DF2, so their agreement shows little. RPBE has no dispersion, and can leave a molecule unbound on those structures, which acts as a false barrier to its landing, so its kinetics means little for bulky precursors.", "network": "The steps were listed by rule: the loss of each ligand, the scissions of small fragments, chosen transfers of H and of ligands, and the ways to volatile products. A step outside that list may be faster. A metal complex or silane that any of our cycles doses is taken only in the pose in which it lands, even where a step makes it on the face. Some have a form that is lower by 0.2 to about 2 eV, so such a step can be far too slow. A larger ligand breaks down only by the one or two routes that a rough search with the learned potential PET-MAD found easiest, and takes H in one order. That choice matters: for one Ru precursor, adding other cycles' carbon fragments cut the growth 7 to 600 times, and the precursor's own deposition thousands of times.", "rates": "Harmonic transition-state theory, on the adsorbates' own modes less a saddle's lowest, with those under 50 cm⁻¹ raised to that, and ideal gases with their full entropy. There's no tunnelling, and equivalent paths count once. Diffusion and a molecule's landing in its adsorbed state are assumed to have no barrier. An atom joins or leaves a solid, with no barrier, as a bare adatom. On a flat face a lone one usually lies well above the solid, so the last ligand may leave more easily at a real step or island. A metal atom can also do so with one of the face's O, as at a kink, and in a further run with one halogen. Either can give etching, which may or may not be real. Where DFT's layers of a compound film's own elements, or of Al or Zn, gather into islands, atoms also pass straight between those and the solids, which can speed etching as well as growth, though a step's values are a lone adatom's. Other atoms first have to leave theirs.", "simulation": "Our own mean-field rate equations, with 15 sites a nm² and nothing fitted to measurements, ran from the clean face for up to 100 cycles. Residues can go on building up for thousands, so even a growth that isn't marked as still changing may later fall, or stop. By-products never return, one with a metal, Si or B but no C or H leaves no faster than its vapour pressure in that functional allows (where it isn't also a reactant, and the calculated solids and 100 Pa of O2 can make it up; RPBE's is often many powers of ten above the others', and can give false etching), and the face keeps its structure. In a cycle, residues stay on top and block the face, and a solid that their chemical potentials favour is only noted. The precursor was also run by itself, on the steps that all its cycles on this face share, and once more with its metal's carbides, nitrides, oxides and phosphides free to grow and one atomic layer of the film within reach. Any carbon of its own can also become graphite, with no barrier, in a third such run, and in no other. In those three its own O, and its N except on a nitride, are crowded as its other fragments are. No other solid has a surface of its own, so the model can miss the growth of an oxide that ends a real window. The cycles ended sooner only where they repeated exactly, or were very slow to integrate. Any others are marked as still changing if their deposit varied by over 5% plus 0.005 atoms a nm² in the last 30, unless they swing. A swing's mean can depend on the time steps. The metal and each calculated compound of the film's two elements can grow, with no barrier to nucleation or to mixing, though a bare metal atom reaches a compound only through its pure solid, and one atomic layer of the earlier film can react in each cycle, or in the whole of a reactant's run by itself. Many windows rest on that depth. Si or B that nothing takes up stays adsorbed, so its dose limits itself by assumption. Bare foreign adatoms that are under 1e-20 a site name no solid, unless the face also holds islands of them, or bare carbon chains.", "crowding": "A fragment's binding weakens as in DFT's layers of it, or of one with the same two or more atoms other than H, and steeply beyond the densest, which a small cell can make too sharp for a large ligand. Any other, and NH3, is raised by the layer's spreading pressure times its van der Waals footprint, and if it's volatile by at most its binding. Any attraction in DFT's layers is left out, unless single atoms gather into islands. A gas with a calculated vapour pressure counts as volatile above 1e-4 Pa, a sharp switch that can itself start or stop the growth. Only this cycle's own layers lend their curves, so another cycle on this face may crowd the same fragment differently. A molecule that may lie on top of the layer takes almost no room, so one that evaporates slowly can pile up past a layer. A metal complex's saddle is raised as its reactants are, and any other by the mean of its two sides. There are no hydrogen bonds between unlike species, so NH3 and H2O are hindered too much. In 5678 of our rev-vdW-DF2 calculations of a fragment or a saddle in a layer of another, made after this rule was chosen, the mean rise was 0.52 eV, and 0.80 eV by this rule, whose mean error was 0.50 eV (77% of the rises' mean size). 40% of those layers were of O, CO, Cl or F, and 75% on pure metals. A full layer can jam, since a step's products need their whole size in it, which can give a false lack of growth. Growth can be very sensitive to those sizes: making one residue 7% smaller cut one cycle's a hundredfold, and giving fragments that differ only in H their own sizes, in place of one, moved some onsets by over 200 K, in several functionals alike. The model also assumes that H crowds only H, that bare metal atoms crowd only each other, that a co-reactant's own O, N, halogen, Si, B, Al or Zn species crowd only each other (but for O beside a halide or oxide precursor), and that all the rest crowd each other. In DFT's layers those groups do crowd each other. The assumption stands in for a real layer's defects and for reactions on top of it, so the groups' amounts can add up to more than a real face holds. One further run has a single group. Where a layer was calculated in two cells, and its lone fragment binds more strongly in the wider one than in the narrower, that gain is left out, as is any smaller repulsion."}, "checks_against_measurements": ["This model missed our pass mark against published processes (70% of each outcome right, and temperatures within 50 K, better than guessing their median and 75% in order). So did an earlier version, whose cases guided its changes. It ran at its own doses, on flat faces, and is fitted to no case, but wasn't built blind to any. Growth counted, self-limited or not, at any temperature that the paper tried, unless one foreign solid stayed favoured. The figures are rev-vdW-DF2's. Its new cases are too few for a pass. Of 6 processes that grew the metal, it grew it in 3, but all of those are just old cases with one more dose. In 6 that grew an oxide or a nitride, it grew no metal, but nothing else either. For 7 precursors, its temperatures of decomposition were a mean 219 K from the published ones (42% of the absolute temperature; +162 K with its sign), or 120 K (23%; +40 K) if their carbon can become graphite, against 85 K for guessing their median. Many of the published ones are only upper bounds, and one is disputed. On the old cases, which are no test of the changes, it grew the metal in 19 of the 24 that did (RPBE in 4, and rev-vdW-DF2 in 2 if every adsorbate crowds every other), and wrongly in 3 of the 11 that didn't. It was off by 78 K (16%; +58 K) in 18 lowest reported temperatures of growth, against 47 K for guessing, and by 267 K (50%; +255 K) in 8 of decomposition, or 126 K (24%; +37 K) with graphite, against 86 K. Temperatures outside 50 to 650 °C count as those ends, and without graphite 9 of the 15 precursors didn't decompose below 650 °C. Most of the processes that grew the metal burn the ligands of Ru, Rh or Ir, and none confirms the model's growth from a chloride, or of a silicide or an aluminide.", "The model also missed our pass mark on published processes for Co, Cu, Ni, Pt, W and four nitrides, with no silicide or aluminide among them. They were listed beforehand, but the model was then changed after runs on closely related cycles, and a few weren't calculated. In rev-vdW-DF2 it grew the metal in 13 of 15 that did (7 if every adsorbate crowds every other, and 4 in RPBE), though two of those were only a Cu precursor's own decomposition. The count stayed at 13 until more of nitrogen's steps were added, which made it 14, but that came after these results had been seen, so the gain is no test. It grew the metal in just 2 of 12 more that had been set aside as poorer tests. It grew a conducting nitride in 2 of 10 that did, and only from 450 °C. Of 28 that gave an oxide, another nitride or nothing, it wrongly grew the conductor in 11 (4 with that crowding), and nothing in 14. With O₂ or O₃ as the only co-reactant, all 12 processes of Co, Cu, Ni and W really gave oxides, but it gave the metal in 7. It was off by a mean 122 K (23% of the absolute temperature; +89 K with its sign) in 11 lowest reported temperatures of growth, most of all on the nitrides, against 79 K for guessing their median. In 11 temperatures of decomposition, many only bounds and none on Cu or Ni, it was off by 264 K (51%; +264 K), or 135 K (26%; +84 K) with graphite, against 66 K. Those figures count as 650 °C the 2 that didn't grow below that, and the 7 that didn't decompose (1 with graphite).", "Against the tabulated enthalpies of 26 whole reactions of 12 precursors (halides, carbonyls and RuO₄), for each molecule of precursor, the mean absolute error was 1.57 eV (47% of the mean size) in rev-vdW-DF2, 1.59 (47%) in r²SCAN+rVV10, 1.94 (57%) in optB88-vdW and 1.76 (52%) in RPBE. Every one was too far uphill in every method, so the methods' spread doesn't show this error. VASP repeated three of them in all but RPBE, and was a further 0.05 to 0.36 eV uphill (2% to 13% of the error). In rev-vdW-DF2, 93 differences between them of over 0.3 eV (5.1 on average) were 15% off, and 95% had the right sign. So rev-vdW-DF2 missed our pass mark (0.5 eV and 15%). For 3 that burn two precursors' ligands, the mean absolute error was 5.53 eV (8.9% of the mean size) in rev-vdW-DF2, 4.46 (7.1%) in r²SCAN+rVV10, 5.67 (9.1%) in optB88-vdW and 4.88 (7.8%) in RPBE. So rev-vdW-DF2 missed our pass mark (the same).", "Against 15 barriers of small molecules on Ru, Rh, Ir and NiAl, derived from measurements (three are those of functionals that match molecular beams, one of them RPBE), the mean absolute error was 0.41 eV (46% of the mean size) in rev-vdW-DF2, 0.50 (55%) in r²SCAN+rVV10, 0.35 (39%) in optB88-vdW and 0.16 (18%) in RPBE. On average rev-vdW-DF2 put the 7 from the gas 0.56 eV (77%) too low, the 5 splittings on the surface 0.29 eV (31%) too low and the 3 recombinations 0.28 eV (22%) too high. In rev-vdW-DF2, 29 differences between them of over 0.2 eV (0.87 on average) were 58% off, and 86% had the right sign. So rev-vdW-DF2 missed our pass mark (0.2 eV and 25%, with differences under 50% off and 85% right in sign). RPBE met it. Trends between faces are barely tested. No measured case had a halogen, a precursor or a large ligand, or was on Mo or a silicide.", "Against 9 binding energies of H, O and small molecules on Ru, Rh and Ir, derived from measurements, the mean absolute error was 0.33 eV (29% of the mean size) in rev-vdW-DF2, 0.49 (43%) in r²SCAN+rVV10, 0.33 (29%) in optB88-vdW and 0.29 (25%) in RPBE. In rev-vdW-DF2, all of them were too strong. RPBE's error is mostly that of NH₃ and two alkanes, which it binds too weakly or not at all. In rev-vdW-DF2, 7 differences between them of over 0.2 eV (0.61 on average) were 25% off, and 100% had the right sign. So rev-vdW-DF2 missed our pass mark (0.2 eV and 25%, with differences under 50% off and 85% right in sign). Trends between faces are barely tested. No measured case had a halogen, a precursor or a large ligand, or was on Mo or a compound."], "this_network": {"fragments": 90, "steps": {"with a saddle": 114, "with no saddle on their lowest proposed path": 4, "with an estimated top": 5, "dropped, since a fragment of theirs falls apart by itself": 1}, "layers": 15}, "how_steps_are_given": "Each functional's list is the reaction energy and the barrier (electronic, in eV), and log10 of the rate constant per second at 200, 300 and 400 °C. All are for the bare face, and count from reactants that lie apart, so crowding changes them. A rate is the constant times each reactant's coverage, and a landing's is for one site at its dose's pressure. The bonds and the prefactor are rev-vdW-DF2's, and the prefactor goes with the electronic barrier at 300 °C. The lists of fastest steps rank only scissions, chosen transfers and desorption, and not additions or most other reverse steps, which may be faster.", "cycle": {"simulation": "rev-vdW-DF2's at 400 °C", "outcome": "no growth of CoSi2, with solid C favoured", "route": "A closed route for one unit of film, which doesn't run at any useful rate. It's pieced together from the commonest steps in any of that simulation's cycles, with a preference for taking up a co-reactant and for ordinary by-products.", "net": {"reaction": "Co(acac)3(g) + 2/3 Si3H8(g) → CoSi2(s) + 3 CH3CCH(g) + 6 CO(g) + 43/6 H2(g)", "electronic energy, and free energy at 200, 300 and 400 °C with each gas at 1 bar, in eV": {"rev-vdW-DF2": [13.15, 1.35, -0.74, -2.83], "r²SCAN+rVV10": [14.91, 3.11, 1.03, -1.06], "optB88-vdW": [13.19, 1.39, -0.7, -2.79], "RPBE": [10.68, -1.12, -3.21, -5.29]}, "agreement": "The functionals disagree on the sign at 300 °C, where they differ by up to 4.24 eV, or 299% of its mean size.", "by_other_methods": {"about": "Enthalpy at 298 K, partly from measurement. The gases and the solid's free atoms are in each method, in Gaussians, with rev-vdW-DF2's vibrations. The atoms condense by their elements' measured enthalpies of sublimation (CRC Handbook, 2000), and a compound forms from its elements in rev-vdW-DF2. It has no spin–orbit coupling, whose lowering of a heavy atom would put deposition further downhill. No rate or simulation uses it. Against the tabulated enthalpies of 12 reductions of gaseous halides and oxides by H₂, the mean absolute error was 0.46 eV (20% of the mean size) in ωB97M-V, 0.55 (23%) in ωB97M(2) and 0.35 (15%) in CCSD(T). So ωB97M-V missed our pass mark (0.5 eV and 15%). On the 26 reactions by which the slabs' methods were checked, the mean absolute error was 0.72 eV (21% of the mean size) in ωB97M-V, 0.85 (25%) in ωB97M(2) and 0.32 (9.4%) in CCSD(T). On the 3 that burn ligands, the mean absolute error was 1.68 eV (2.7% of the mean size) in ωB97M-V, 1.68 (2.7%) in ωB97M(2) and 0.32 (2.1%) in CCSD(T) (on the 1 that gave a value). No scored case had Rh or Ir. The double hybrid ωB97M(2) can break down on Ni and Co complexes: it gives 4.0 eV for Ni(CO)4 → Ni + 4 CO, over twice CCSD(T)'s 1.9. No scored case had Co.", "enthalpy_at_25_°C_eV": {"ωB97M-V": 9.22, "ωB97M(2)": 9.77}}}, "doses": [{"dose": "Co(acac)3", "sum": "Co(acac)3(g) + 2 Si* → CoSi2(s) + 3 CH3CCH(g) + 3/2 CH2CCC* + 3 H2(g) + 6 O*", "steps": [{"step": "Co(acac)3(g) → Co(acac)3*", "rev-vdW-DF2": [-1.95, 0.0, 3.6, 3.6, 3.6], "r²SCAN+rVV10": [-2.53, 0.0, 3.6, 3.6, 3.6], "optB88-vdW": [-2.01, 0.0, 3.6, 3.6, 3.6], "RPBE": [1.55, 1.55, -22.6, -19.7, -17.7]}, {"step": "Co(acac)3* → Co(acac)2* + acac*", "note": "Its top is the highest of several saddles.", "rev-vdW-DF2": [-2.16, 0.74, 6.7, 8.0, 9.0], "r²SCAN+rVV10": [-2.03, 0.64, 7.8, 8.9, 9.7], "optB88-vdW": [-2.11, 0.67, 7.5, 8.7, 9.6], "RPBE": [-1.95, 0.45, 9.8, 10.6, 11.2], "bonds_at_the_saddle": "Co–O 3.01 Å", "log10_prefactor": 14.6}, {"step": "Co(acac)2* → Co(acac)* + acac*", "rev-vdW-DF2": [-1.63, 0.94, 3.5, 5.3, 6.5], "r²SCAN+rVV10": [-1.48, 0.51, 8.1, 9.1, 9.7], "optB88-vdW": [-1.41, 0.9, 4.0, 5.6, 6.8], "RPBE": [-1.59, 0.23, 11.1, 11.5, 11.8], "bonds_at_the_saddle": "Co–O 2.28 Å", "log10_prefactor": 13.6}, {"step": "Co(acac)* → Co* + acac*", "rev-vdW-DF2": [-0.72, 0.66, 5.2, 6.5, 7.3], "r²SCAN+rVV10": [-0.77, 0.72, 4.6, 5.9, 6.9], "optB88-vdW": [0.59, 6.0, 7.1, 7.9], "RPBE": [-0.8, 0.62, 5.7, 6.8, 7.7], "bonds_at_the_saddle": "Co–C 2.84 Å", "log10_prefactor": 12.3}, {"step": "acac* → CH3C(CH)O* + CH3CO*", "times": "3", "rev-vdW-DF2": [-0.03, 0.61, 7.5, 8.6, 9.4], "r²SCAN+rVV10": [-0.15, 0.64, 7.2, 8.3, 9.1], "optB88-vdW": [-0.02, 0.61, 7.6, 8.6, 9.4], "RPBE": [-0.21, 0.52, 8.5, 9.4, 10.1], "bonds_at_the_saddle": "C–C 2.16 Å", "log10_prefactor": 14.0}, {"step": "CH3C(CH)O* → CH3CCH* + O*", "times": "3", "rev-vdW-DF2": [-1.07, 0.48, 8.0, 8.8, 9.4], "r²SCAN+rVV10": [-1.17, 0.48, 8.0, 8.8, 9.4], "optB88-vdW": [-1.11, 0.51, 7.7, 8.6, 9.2], "RPBE": [-1.02, 0.59, 6.8, 7.9, 8.6], "bonds_at_the_saddle": "C–O 1.74 Å", "log10_prefactor": 13.1}, {"step": "CH3CCH* → CH3CCH(g)", "times": "3", "rev-vdW-DF2": [2.52, 2.52, -8.2, -3.6, -0.5], "r²SCAN+rVV10": [2.87, 2.87, -11.9, -6.7, -3.1], "optB88-vdW": [2.44, 2.44, -7.3, -2.9, 0.1], "RPBE": [1.69, 1.69, 0.7, 3.6, 5.7], "log10_prefactor": 18.5}, {"step": "CH3CO* → CH3C* + O*", "times": "3", "rev-vdW-DF2": [-1.15, 0.56, 7.1, 8.0, 8.7], "r²SCAN+rVV10": [-1.34, 0.64, 6.2, 7.3, 8.1], "optB88-vdW": [-1.16, 0.57, 7.0, 7.9, 8.6], "RPBE": [-1.11, 0.69, 5.6, 6.8, 7.7], "bonds_at_the_saddle": "C–O 1.73 Å", "log10_prefactor": 12.9}, {"step": "CH3C* → CH2C* + H*", "times": "3", "rev-vdW-DF2": [0.58, 0.98, 2.9, 4.5, 5.6], "r²SCAN+rVV10": [0.66, 0.99, 2.7, 4.4, 5.5], "optB88-vdW": [0.48, 1.04, 2.2, 3.9, 5.2], "RPBE": [0.72, 1.1, 1.6, 3.4, 4.7], "bonds_at_the_saddle": "C–H 1.73 Å", "log10_prefactor": 13.1}, {"step": "CH2C* → CHC* + H*", "times": "3/2", "rev-vdW-DF2": [0.41, 1.16, 2.1, 4.0, 5.4], "r²SCAN+rVV10": [0.14, 0.96, 4.3, 5.8, 6.9], "optB88-vdW": [0.56, 1.36, 0.0, 2.3, 3.9], "RPBE": [0.53, 1.21, 1.6, 3.6, 5.1], "bonds_at_the_saddle": "C–H 1.55 Å", "log10_prefactor": 14.3}, {"step": "CHC* → C2* + H*", "times": "3/2", "rev-vdW-DF2": [0.43, 1.29, 0.8, 3.1, 4.6], "r²SCAN+rVV10": [0.31, 1.4, -0.4, 2.0, 3.7], "optB88-vdW": [0.41, 1.31, 0.6, 2.9, 4.5], "RPBE": [0.49, 1.3, 0.7, 2.9, 4.5], "bonds_at_the_saddle": "C–H 1.61 Å", "log10_prefactor": 14.4}, {"step": "CH2C* + C2* → CH2CCC*", "times": "3/2", "rev-vdW-DF2": [-0.79, 0.88, 4.3, 5.9, 7.1], "r²SCAN+rVV10": [-0.79, 0.91, 4.0, 5.7, 6.8], "optB88-vdW": [-0.6, 1.0, 3.1, 4.9, 6.2], "RPBE": [-0.72, 0.92, 3.9, 5.6, 6.7], "bonds_at_the_saddle": "C–C 2.31 Å", "log10_prefactor": 13.7}, {"step": "2 H* → H2*", "times": "3", "rev-vdW-DF2": [0.13, 0.34, 10.7, 11.4, 11.8], "r²SCAN+rVV10": [0.29, 0.49, 9.2, 10.1, 10.7], "optB88-vdW": [0.09, 0.34, 10.7, 11.4, 11.8], "RPBE": [0.07, 0.31, 11.1, 11.7, 12.1], "bonds_at_the_saddle": "H–H 1.38 Å", "log10_prefactor": 14.4}, {"step": "H2* → H2(g)", "times": "3", "rev-vdW-DF2": [0.39, 0.39, 11.3, 11.8, 12.2], "r²SCAN+rVV10": [0.52, 0.52, 9.9, 10.7, 11.2], "optB88-vdW": [0.36, 0.36, 11.6, 12.1, 12.4], "RPBE": [0.22, 0.22, 13.0, 13.1, 13.1], "log10_prefactor": 15.3}, {"step": "Co* → Co(s)", "reaction_energy_eV": {"rev-vdW-DF2": 1.18, "r²SCAN+rVV10": 1.08, "optB88-vdW": 1.07, "RPBE": 1.26}}, {"step": "Co(s) + Si* → CoSi(s)", "reaction_energy_eV": {"rev-vdW-DF2": -1.18, "r²SCAN+rVV10": -0.94, "optB88-vdW": -1.02, "RPBE": -1.03}}, {"step": "CoSi(s) + Si* → CoSi2(s)", "reaction_energy_eV": {"rev-vdW-DF2": -0.18, "r²SCAN+rVV10": -0.16, "optB88-vdW": -0.19, "RPBE": -0.08}}]}, {"dose": "Si3H8", "sum": "2/3 Si3H8(g) + 3/2 CH2CCC* + 6 O* → 6 CO(g) + 25/6 H2(g) + 2 Si*", "steps": [{"step": "Si3H8(g) → SiH3SiHSiH2* + 2 H*", "times": "2/3", "note": "No minimum was found for Si3H8*, whose pieces stand for it.", "rev-vdW-DF2": [-2.39, 0.0, 4.9, 4.9, 4.8], "r²SCAN+rVV10": [-2.98, 0.0, 4.9, 4.9, 4.8], "optB88-vdW": [-2.16, 0.0, 4.9, 4.9, 4.8], "RPBE": [-1.23, 0.0, 4.9, 4.9, 4.8]}, {"step": "SiH3SiHSiH2* → SiH2SiH* + SiH3*", "times": "2/3", "rev-vdW-DF2": [-0.97, 0.06, 11.6, 11.7, 11.7], "r²SCAN+rVV10": [-1.22, 0.1, 11.2, 11.3, 11.4], "optB88-vdW": [-0.86, 0.07, 11.6, 11.7, 11.7], "RPBE": [-0.83, 0.11, 11.1, 11.3, 11.4], "bonds_at_the_saddle": "Si–Si 2.40 Å", "log10_prefactor": 12.2}, {"step": "CH2CCC* → CH2C* + C2*", "times": "3/2", "rev-vdW-DF2": [0.79, 1.68, -3.9, -0.9, 1.3], "r²SCAN+rVV10": [0.79, 1.7, -4.2, -1.1, 1.1], "optB88-vdW": [0.6, 1.6, -3.0, -0.2, 1.9], "RPBE": [0.72, 1.64, -3.5, -0.6, 1.5], "bonds_at_the_saddle": "C–C 2.31 Å", "log10_prefactor": 13.9}, {"step": "SiH2SiH* → SiH2* + SiH*", "times": "2/3", "note": "Its lowest proposed path had no saddle. Any further barrier is the height of a pose on that path over the lowest one.", "rev-vdW-DF2": [0.08, 5.2, 6.6, 7.6], "r²SCAN+rVV10": [-0.08, 0.86, 4.1, 5.7, 6.9], "optB88-vdW": [0.24, 0.7, 5.8, 7.1, 8.0], "RPBE": [-0.01, 0.72, 5.6, 7.0, 7.9], "log10_prefactor": 13.3}, {"step": "CH2C* → CHC* + H*", "times": "3/2", "values": "as above"}, {"step": "CHC* → C2* + H*", "times": "3/2", "values": "as above"}, {"step": "C2* → 2 C*", "times": "3", "rev-vdW-DF2": [0.64, 1.59, -3.5, -0.6, 1.4], "r²SCAN+rVV10": [0.49, 1.84, -6.2, -2.8, -0.5], "optB88-vdW": [0.66, 1.55, -3.1, -0.3, 1.7], "RPBE": [0.55, 1.69, -4.5, -1.5, 0.7], "bonds_at_the_saddle": "C–C 2.17 Å", "log10_prefactor": 13.3}, {"step": "SiH3* → SiH2* + H*", "times": "2/3", "rev-vdW-DF2": [0.03, 0.17, 11.9, 12.2, 12.4], "r²SCAN+rVV10": [-0.13, 0.16, 12.1, 12.3, 12.5], "optB88-vdW": [0.15, 0.2, 11.6, 11.9, 12.2], "RPBE": [0.06, 0.19, 11.7, 12.0, 12.3], "bonds_at_the_saddle": "Si–H 2.33 Å", "log10_prefactor": 13.7}, {"step": "SiH2* → SiH* + H*", "times": "4/3", "rev-vdW-DF2": [-0.36, 0.02, 12.9, 12.9, 12.9], "r²SCAN+rVV10": [-0.53, 0.0, 13.0, 13.1, 13.1], "optB88-vdW": [-0.28, 0.09, 12.2, 12.3, 12.4], "RPBE": [-0.4, 0.0, 13.0, 13.1, 13.1], "bonds_at_the_saddle": "Si–H 2.02 Å", "log10_prefactor": 13.1}, {"step": "SiH* → Si* + H*", "times": "2", "rev-vdW-DF2": [0.36, 0.63, 7.0, 8.1, 8.9], "r²SCAN+rVV10": [0.41, 0.77, 5.5, 6.9, 7.9], "optB88-vdW": [0.27, 0.56, 7.8, 8.8, 9.5], "RPBE": [0.41, 0.68, 6.4, 7.7, 8.5], "bonds_at_the_saddle": "Si–H 2.20 Å", "log10_prefactor": 13.7}, {"step": "C* + O* → CO*", "times": "6", "rev-vdW-DF2": [0.12, 2.18, -9.8, -5.7, -2.9], "r²SCAN+rVV10": [0.36, 2.5, -13.1, -8.5, -5.3], "optB88-vdW": [0.15, 2.21, -10.1, -6.0, -3.1], "RPBE": [-0.16, 2.23, -10.2, -6.1, -3.2], "bonds_at_the_saddle": "C–O 1.78 Å", "log10_prefactor": 13.5}, {"step": "CO* → CO(g)", "times": "6", "rev-vdW-DF2": [1.72, 1.72, -1.8, 1.2, 3.3], "r²SCAN+rVV10": [1.85, 1.85, -3.2, 0.1, 2.4], "optB88-vdW": [1.71, 1.71, -1.7, 1.3, 3.4], "RPBE": [1.39, 1.39, 1.7, 4.1, 5.8], "log10_prefactor": 16.3}, {"step": "2 H* → H2*", "times": "25/6", "values": "as above"}, {"step": "H2* → H2(g)", "times": "25/6", "values": "as above"}]}]}, "competing_reactions": {"fastest_steps_of_each_reactant_and_ligand": {"Co(acac)3*": [{"step": "Co(acac)3* → Co(acac)2* + acac*", "values": "as above"}, {"step": "Co(acac)3* → Co(CH3C(O)CC(CH3)O)(acac)2* + H*", "rev-vdW-DF2": [-1.05, 0.71, 6.9, 8.0, 8.8], "r²SCAN+rVV10": [-1.36, 0.66, 7.4, 8.4, 9.2], "optB88-vdW": [-1.01, 0.81, 5.8, 7.1, 8.0], "RPBE": [-0.85, 0.96, 4.2, 5.8, 6.9], "bonds_at_the_saddle": "C–H 1.66 Å", "log10_prefactor": 14.3}, {"step": "Co(acac)3* → Co(acac)3(g)", "rev-vdW-DF2": [1.95, 1.95, 2.0, 5.7, 8.2], "r²SCAN+rVV10": [2.53, 2.53, -4.2, 0.5, 3.8], "optB88-vdW": [2.01, 2.01, 1.4, 5.2, 7.8], "RPBE": [-1.55, 0.0, 13.0, 13.1, 13.1], "log10_prefactor": 22.8}], "acac*": [{"step": "acac* → CH3C(O)CC(CH3)O* + H*", "rev-vdW-DF2": [0.21, 0.66, 8.1, 9.1, 9.8], "r²SCAN+rVV10": [0.15, 0.7, 7.6, 8.6, 9.4], "optB88-vdW": [0.2, 0.67, 7.9, 8.9, 9.7], "RPBE": [0.23, 0.73, 7.3, 8.4, 9.2], "bonds_at_the_saddle": "C–H 1.88 Å", "log10_prefactor": 14.8}, {"step": "acac* → CH3C(CH)O* + CH3CO*", "values": "as above"}, {"step": "acac* → CH3CCHC(CH3)O* + O*", "rev-vdW-DF2": [-1.22, 0.56, 7.6, 8.5, 9.2], "r²SCAN+rVV10": [-1.37, 0.56, 7.5, 8.5, 9.2], "optB88-vdW": [-1.24, 0.59, 7.2, 8.2, 8.9], "RPBE": [-1.21, 0.67, 6.4, 7.5, 8.4], "bonds_at_the_saddle": "C–O 1.78 Å", "log10_prefactor": 13.4}]}, "the_precursor_alone": {"about": "One dose and purge of the precursor on the clean face at 400 °C, in rev-vdW-DF2's simulation.", "gases_given_off_less_taken_up_per_nm2": {"H2(g)": 4.2, "Co(acac)3(g)": -0.63, "CH3CCH(g)": 0.18, "C2H2(g)": 0.028}, "left_on_each_nm2": {"Si*": 7.4, "Co*": 3.8, "O*": 3.8, "CH2CCC*": 0.91, "C2*": 0.74}, "one_of_its_routes": "Co(acac)3(g) → Co* + 3 CH2CCCCH* + 6 H2(g) + 6 O*", "steps": [{"step": "Co(acac)3(g) → Co(acac)3*", "values": "as above"}, {"step": "Co(acac)3* → Co(acac)2* + acac*", "values": "as above"}, {"step": "Co(acac)2* → Co(acac)* + acac*", "values": "as above"}, {"step": "Co(acac)* → Co(CH3C(O)CC(CH3)O)* + H*", "note": "Its top is the highest of several saddles.", "rev-vdW-DF2": [-0.03, 0.65, 6.7, 7.8, 8.6], "r²SCAN+rVV10": [-0.09, 0.73, 5.8, 7.1, 8.0], "optB88-vdW": [0.02, 0.7, 6.1, 7.4, 8.2], "RPBE": [-0.14, 0.53, 8.0, 8.9, 9.6], "bonds_at_the_saddle": "C–H 1.11 Å", "log10_prefactor": 13.5}, {"step": "Co(CH3C(O)CC(CH3)O)* → Co* + CH3C(O)CC(CH3)O*", "rev-vdW-DF2": [-0.48, 0.37, 8.7, 9.4, 9.9], "r²SCAN+rVV10": [-0.53, 0.36, 8.7, 9.4, 9.9], "optB88-vdW": [-0.57, 0.3, 9.3, 9.9, 10.3], "RPBE": [-0.43, 0.15, 10.9, 11.2, 11.5], "bonds_at_the_saddle": "Co–C 2.70 Å", "log10_prefactor": 12.6}, {"step": "acac* → CH3C(O)CC(CH3)O* + H*", "times": "2", "values": "as above"}, {"step": "CH3C(O)CC(CH3)O* → CH3CCC(CH3)O* + O*", "times": "3", "rev-vdW-DF2": [-0.99, 0.58, 7.4, 8.4, 9.2], "r²SCAN+rVV10": [-1.04, 0.54, 7.8, 8.8, 9.5], "optB88-vdW": [-1.01, 0.68, 6.2, 7.5, 8.4], "RPBE": [-1.11, 0.47, 8.6, 9.4, 10.0], "bonds_at_the_saddle": "C–O 1.72 Å", "log10_prefactor": 13.5}, {"step": "CH3CCC(CH3)O* → CH3CCCCH3* + O*", "times": "3", "rev-vdW-DF2": [-0.79, 0.74, 4.8, 6.1, 7.0], "r²SCAN+rVV10": [-0.84, 0.65, 5.8, 6.9, 7.6], "optB88-vdW": [-0.82, 0.85, 3.7, 5.2, 6.2], "RPBE": [-0.79, 1.11, 0.9, 2.8, 4.2], "bonds_at_the_saddle": "C–O 1.54 Å", "log10_prefactor": 12.6}, {"step": "CH3CCCCH3* → CH3CCCCH2* + H*", "times": "3", "rev-vdW-DF2": [0.08, 0.54, 7.4, 8.2, 8.7], "r²SCAN+rVV10": [-0.12, 0.38, 9.2, 9.6, 10.0], "optB88-vdW": [0.07, 0.65, 6.2, 7.2, 7.9], "RPBE": [0.29, 0.95, 3.1, 4.6, 5.7], "bonds_at_the_saddle": "C–H 1.56 Å", "log10_prefactor": 12.9}, {"step": "CH3CCCCH2* → CH2CCCCH2* + H*", "times": "3", "rev-vdW-DF2": [0.37, 0.73, 6.2, 7.3, 8.0], "r²SCAN+rVV10": [0.3, 0.74, 6.0, 7.2, 8.0], "optB88-vdW": [0.51, 0.88, 4.5, 5.9, 6.9], "RPBE": [0.69, 1.02, 3.0, 4.7, 5.9], "bonds_at_the_saddle": "C–H 1.72 Å", "log10_prefactor": 13.6}, {"step": "CH2CCCCH2* → CH2CCCCH* + H*", "times": "3", "rev-vdW-DF2": [0.18, 0.6, 7.4, 8.4, 9.0], "r²SCAN+rVV10": [0.01, 0.55, 8.0, 8.8, 9.4], "optB88-vdW": [0.26, 0.67, 6.7, 7.8, 8.6], "RPBE": [0.29, 5.9, 7.1, 8.0], "bonds_at_the_saddle": "C–H 1.73 Å", "log10_prefactor": 13.7}, {"step": "2 H* → H2*", "times": "6", "values": "as above"}, {"step": "H2* → H2(g)", "times": "6", "values": "as above"}]}, "by_thermodynamics": {"about": "Each reactant's most favourable overall reaction by itself or with the film, whatever its rate, among the calculated solids and this network's gases, by rev-vdW-DF2's free energy at 300 °C.", "Co(acac)3": {"reaction": "19 CoSi2(s) + Co(acac)3(g) → 20 CoSi(s) + 3 SiO2(s) + 15 SiC(s) + 21/2 H2(g)", "electronic energy, and free energy at 200, 300 and 400 °C with each gas at 1 bar, in eV": {"rev-vdW-DF2": [-18.34, -24.27, -25.04, -25.79], "r²SCAN+rVV10": [-18.77, -24.7, -25.47, -26.23], "optB88-vdW": [-19.28, -25.2, -25.98, -26.73], "RPBE": [-12.82, -18.75, -19.52, -20.28]}, "agreement": "The functionals agree on the sign at 300 °C, where they differ by up to 6.46 eV, or 27% of its mean size."}, "Si3H8": {"reaction": "Si3H8(g) → 3 Si(s) + 4 H2(g)", "electronic energy, and free energy at 200, 300 and 400 °C with each gas at 1 bar, in eV": {"rev-vdW-DF2": [-0.87, -2.29, -2.55, -2.82], "r²SCAN+rVV10": [-0.72, -2.15, -2.41, -2.68], "optB88-vdW": [-0.78, -2.2, -2.47, -2.74], "RPBE": [-0.21, -1.63, -1.89, -2.16]}, "agreement": "The functionals agree on the sign at 300 °C, where they differ by up to 0.66 eV, or 28% of its mean size."}}, "decomposition_in_the_gas": {"method": "Single points in Gaussian bases in our DFT code, on PBE0-D3(BJ) structures, for the single steps that a search with the learned potential OrbMol-v2 found likeliest. Saddles have transition-state theory's rates, and bonds that break without one a ceiling, from rejoining at every collision. The rates are for 10 Pa of the vapour in 100 Pa of N2, and are forward ones alone, so less is lost where the products rejoin. Surfaces, chains and routes of several steps aren't counted, and can be far faster. Against 5 measured rates of silanes' and aluminium alkyls' eliminations at high pressure, the rates were off by a mean factor of 18.1 in ωB97M-V, 19.8 in PBE0-D3(BJ) and 86.0 in r²SCAN-D4. As free-energy barriers, in ωB97M-V, 8 differences between them of over 0.2 eV (0.68 on average) were 29% off, and 100% had the right sign. So ωB97M-V missed our pass mark (tenfold, with differences under 50% off and 85% right in sign). No transition metal's rate was checked, nor the slowing at low pressure. These rates aren't in the simulation.", "Co(acac)3": {"fastest_at_400_°C": "Co(acac)3 → Co(acac)2 + acac", "doubts": ["Some of these results are doubtful; see the notes after them."], "log10 of a ceiling on the calculated channels' forward rate per second at 200, 300 and 400 °C": {"ωB97M-V": [3.7, 6.5, 6.8], "PBE0-D3(BJ)": [6.1, 6.8, 6.8], "r²SCAN-D4": [-4.1, 0.7, 4.1], "ωB97M(2)": [-4.9, 0.1, 3.5]}, "notes_on_the_results": {"doubts": ["The fastest channel, Co(acac)3 → Co(acac)2 + acac, needs a change of spin, so its real rate may be lower by many powers of ten."]}}, "Si3H8": {"fastest_at_400_°C": "Si3H8 → SiH3SiH + SiH4", "log10 of a ceiling on the calculated channels' forward rate per second at 200, 300 and 400 °C": {"ωB97M-V": [-6.4, -2.3, 0.6], "PBE0-D3(BJ)": [-8.8, -4.2, -1.2], "r²SCAN-D4": [-8.9, -4.2, -1.1], "ωB97M(2)": [-6.9, -2.7, 0.2], "CCSD(T)": [-7.0, -2.7, 0.2]}}}}, "simulated_growth": {"about": "Simulated every 25 °C. Growth is the metal's atoms a nm² in the last cycle, and counts from 0.15. It's unlimited, as in chemical vapour deposition, if it's over 30 or if a dose of the precursor by itself still deposits over a quarter as much after 200 to 1,900 s of it, on the shared steps, which lack any traps or routes that this cycle's add. That deposit may then still be changing, by tenfold or more. What one reactant deposits otherwise is named at about that share, and etching is a net loss of the metal. Such rates assume an endless supply of gas. Self-limited growth needn't be saturated, since the cycle may clear the residues that stop a reactant by itself. A window is where growth is self-limited, the metal's share of the deposit is within 9 at.% of the film's, the precursor doesn't go on depositing with its residues, and no foreign solid is named. One is named only if it's favoured at the end of every dose (in unlimited growth, of the precursor's), among the elements and the incomplete set of compounds, nearly all binary, that were calculated. The face also has to hold over one atom a nm² of each of its foreign elements, even if only in whole ligands, so a solid may be favoured within a window too. Of several, the one that gains most for each of its atoms is named, though another may be more stable. All four functionals put every checked deposition from a halide, a carbonyl or RuO4 too far uphill, by about half of its enthalpy's mean size, so a lack of growth, or etching, may be false even where they agree.", "doubt": "The precursor's carbon has no sink in the model's main runs, so any that stays shuts the face, and limits the growth by assumption. A lack of deposition by the precursor alone, or a window's upper end, is therefore no sign that it's stable. In the other limit, if its carbon can also become graphite with no barrier, which may be too easy, the precursor alone still stops up to 650 °C in rev-vdW-DF2. Other residues, or fragments that don't reach bare C, can still shut the face, so that is no sign of stability either.", "rev-vdW-DF2": {"outcomes": {"50 to 650 °C": "no growth of CoSi2, with solid C favoured"}, "°C": [100, 150, 200, 250, 300, 350, 400], "Co in a cycle": [0, 0, 0, 0, 0, 0, 0], "Si in a cycle": [0.0099, 0, 0, 0, 0, 0, 0], "Co from the precursor alone, with no sink for its carbon": [0, 0, 0, 0, 0, 0, 0], "Co from the precursor alone, if its residues can form solids, and its carbon graphite, with no barrier": [0, 0, 0, 0, 0, 0.021, 0], "still_changing_in_the_last_cycle": "100 °C", "C left in broken ligands by its first dose": [13, 13, 12, 9.8, 9.7, 9.4, 8.9], "at_400_°C_where_the_cycles_give_no_growth": {"left_on_each_nm2": {"Si*": 15, "O*": 3.8, "C2*": 1.7, "CH2CCC*": 1.4}, "most_limiting_step": "Co(acac)3* → Co(acac)2* + acac*, in the dose and purge of Co(acac)3. Its barrier on the bare face is 0.74 eV. Made ten times faster both ways, it raises the growth a few cycles later from 2.6e-08 to 1.7e-07, the most of 44 tried that pile up no residue. Over the last 20 of 200 more cycles the mean growth is 1e-07 with that haste, and 1.5e-08 without."}}, "r²SCAN+rVV10": {"outcomes": {"50 °C": "no growth of CoSi2, with solid SiO2 favoured", "75 to 100 °C": "no growth of CoSi2, with solid SiC favoured", "125 to 550 °C": "no growth of CoSi2, with solid C favoured", "575 to 625 °C": "no growth of CoSi2, with solid SiC favoured", "650 °C": "no growth of CoSi2, with solid C favoured"}, "°C": [100, 150, 200, 250, 300, 350, 400], "Co in a cycle": [0, 0, 0, 0, 0, 0, 0], "Si in a cycle": [0, 0, 0, 0, 0, 0, 0], "Co from the precursor alone, with no sink for its carbon": [0, 0, 0, 0, 0, 0, 0], "Co from the precursor alone, if its residues can form solids, and its carbon graphite, with no barrier": [0, 0, 0, 0, 0, 0.006, 0], "still_changing_in_the_last_cycle": "75 °C", "C left in broken ligands by its first dose": [12, 11, 10, 9.9, 9.8, 9.6, 9.2], "at_400_°C_where_the_cycles_give_no_growth": {"left_on_each_nm2": {"Si*": 15, "O*": 4.0, "C2*": 1.8, "CH2CCC*": 1.3}, "most_limiting_step": "Co(acac)3* → Co(CH3C(O)CC(CH3)O)(acac)2* + H*, in the dose and purge of Co(acac)3. Its barrier on the bare face is 0.66 eV. Made ten times faster both ways, it raises the growth a few cycles later from 1.4e-08 to 1.4e-07, the most of 42 tried that pile up no residue. Over the last 20 of 200 more cycles the mean growth is 1.3e-07 with that haste, and 1.3e-08 without."}}, "optB88-vdW": {"outcomes": {"50 to 650 °C": "no growth of CoSi2, with solid C favoured"}, "°C": [100, 150, 200, 250, 300, 350, 400], "Co in a cycle": [0, 0, 0, 0, 0, 0, 0], "Si in a cycle": [0, 0, 0, 0, 0, 0, 0], "Co from the precursor alone, with no sink for its carbon": [0, 0, 0, 0, 0, 0, 0], "Co from the precursor alone, if its residues can form solids, and its carbon graphite, with no barrier": [0, 0, 0, 0, 0.0082, 0, 0], "C left in broken ligands by its first dose": [13, 12, 9.7, 9.4, 9.0, 8.8, 8.6], "at_400_°C_where_the_cycles_give_no_growth": {"left_on_each_nm2": {"Si*": 15, "O*": 4.4, "CH2CCC*": 1.5, "C2*": 1.2}, "most_limiting_step": "None was confirmed. Making Co(acac)3* → Co(acac)2* + acac* ten times faster both ways raises the growth a few cycles later from 3.4e-08 to 3.1e-07, the most of 45 tried that pile up no residue, but that gain fades. Over the last 20 of 200 more cycles the mean growth is 6.8e-10 with that haste, and 6.8e-10 without. No other step was followed so long."}}, "RPBE": {"outcomes": {"50 to 650 °C": "no growth of CoSi2"}, "°C": [100, 150, 200, 250, 300, 350, 400], "Co in a cycle": [0, 0, 0, 0, 0, 0, 0], "Si in a cycle": [0.0089, 0, 0, 0, 0, 0, 0], "Co from the precursor alone, with no sink for its carbon": [0, 0, 0, 0, 0, 0, "etches all within reach"], "Co from the precursor alone, if its residues can form solids, and its carbon graphite, with no barrier": [0, 0, 0, 0, 0, 0, 0], "still_changing_in_the_last_cycle": "100 to 125 °C", "C left in broken ligands by its first dose": [0, 0, 0, 0, 0, 0, 0], "at_400_°C_where_the_cycles_give_no_growth": {"left_on_each_nm2": {"Si*": 15}, "most_limiting_step": "None was confirmed. Making Si3H8(g) → SiH3SiHSiH2* + 2 H* ten times faster both ways raises the growth a few cycles later from 0.00012 to 0.00085, the most of 9 tried that pile up no residue, but that gain fades. Over the last 20 of 200 more cycles the mean growth is 1e-05 with that haste, and 2.2e-05 without. No other step was followed so long."}}, "rev-vdW-DF2, if every adsorbate crowds every other": {"50 to 125 °C": "no growth of CoSi2, with solid C favoured", "150 to 325 °C": "no growth of CoSi2, with solid SiO2 favoured", "350 to 650 °C": "no growth of CoSi2"}}, "one_simulated_cycle": {"about": "Cycle 100 of rev-vdW-DF2's simulation at 400 °C, on each nm². Only the largest amounts are given.", "doses": [{"dose": "Co(acac)3", "gases_given_off_less_taken_up": {}, "left_after_its_purge": {"Si*": 15, "O*": 3.8, "C2*": 1.7, "CH2CCC*": 1.4}, "change_in_solids": {}}, {"dose": "Si3H8", "gases_given_off_less_taken_up": {}, "left_after_its_purge": {"Si*": 15, "O*": 3.8, "C2*": 1.7, "CH2CCC*": 1.4}, "change_in_solids": {}}]}, "simulated_window_up_to_400_°C": {"rev-vdW-DF2": "none", "r²SCAN+rVV10": "none", "optB88-vdW": "none", "RPBE": "none", "agreement": "No functional has one.", "rev-vdW-DF2, if every adsorbate crowds every other": "none"}}